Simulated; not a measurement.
{"formula": "CuSiF6·4H2O", "space_group": "P2_1/c", "property": "band gap", "method": {"name": "HSE06, without phonons or spin–orbit coupling", "program": "dft", "known_error": "In our tests on nine magnetic oxides of copper, HSE06's gap was always wider than the measured one, by 1.4 eV on average."}, "notes": ["The least direct gap is taken within one spin.", "Excitations within a partly filled d shell can absorb light far below this gap.", "Coordinates of k are in the reciprocal axes of the conventional cell.", "The remaining notes are on the crystal's structure and ground state.", "r²SCAN+rVV10 can choose the wrong magnetic order, or give one to a crystal that really has none."], "caution": "The crystal's structure or ground state is in some doubt; see the notes after the results.", "structure": {"cell": {"a": 5.157, "b": 9.435, "c": 7.16, "beta": 105.68}, "sites": [["Cu", "2a", 0, 0, 0], ["H", "4e", 0.2457, 0.1224, 0.7826], ["H", "4e", 0.2189, 0.6432, 0.2854], ["H", "4e", 0.2167, 0.7329, 0.4666], ["H", "4e", 0.2433, 0.2227, 0.9554], ["Si", "2d", 0.5, 0, 0.5], ["O", "4e", 0.1103, 0.6644, 0.3749], ["O", "4e", 0.2578, 0.1232, 0.9213], ["F", "4e", 0.2462, 0.1028, 0.5374], ["F", "4e", 0.2971, 0.5614, 0.7929], ["F", "4e", 0.4025, 0.6369, 0.1223]], "relaxed_in": "r²SCAN+rVV10", "starting_structure": "a measured one from the Crystallography Open Database"}, "values": {"band_gap_eV": 5.17, "gap_type": "between opposite spins", "valence_top_at": "zone-boundary point k = (0.5, 0, 0)", "conduction_bottom_at": "zone-boundary point k = (0.5, 0.5, −0.5)", "least_direct_gap_eV": 5.32, "least_direct_gap_at": "Γ", "sizes_of_the_largest_moments_within_atomic_spheres_μB": {"Cu": 0.8}}, "ground_state": {"method": "r²SCAN+rVV10", "program": "dft", "energy_above_hull_meV_per_atom": 0, "band_gap_eV": 1.98, "magnetic_order": "ferromagnetic", "kind_of_order_is_decided_in_this_method": false}, "notes_on_the_results": {"notes": ["The valence top is in the majority spin, and the conduction bottom in the other.", "The remaining notes are on the crystal's structure and ground state.", "Its volume ends 6% smaller than in the measured structure from which it began. The calculation leaves out thermal and zero-point expansion.", "The magnetic order is undecided, since the lowest states are too close to rank with confidence."]}, "run_times": {"this_property": ["HSE06 single point with band energies (40 atoms, 24 k-points, bands at 5 k-points, spin-polarised): 31 s on 16 vCPUs (AMD EPYC)."]}}